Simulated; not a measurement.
{"formula": "Ca6ZnSi2", "space_group": "Immm", "property": "electric field gradients and quadrupole couplings", "method": {"name": "r²SCAN", "program": "dft", "known_error": "These runs use the DFT code's usual PAW data, as the ground state did."}, "notes": ["The gradients are for atoms at rest. Vzz is the tensor's principal value of largest size. A coupling is the size of eQVzz/h, for the isotope's tabulated quadrupole moment Q (Stone, IAEA, INDC(NDS)-0833, 2021). A site's number counts its element's sites in the structure's order.", "The gradients are those of the magnetic state, whose order, uneven filling of the orbitals or slight distortion can give a site a gradient or an asymmetry that the structure's symmetry forbids. Where it makes a site's atoms differ, the largest is given. An NQR line leaves out the hyperfine field of that order, which would split it.", "The remaining notes are on the crystal's structure and ground state.", "r²SCAN can give a metal moments that are too large, or that the real one lacks, and can choose the wrong order."], "caution": "Some of these results are doubtful; see the notes after them.", "structure": {"cell": {"a": 9.779, "b": 10.042, "c": 10.748}, "sites": [["Ca", "8l", 0, 0.3094, 0.3256], ["Ca", "8m", 0.1976, 0, 0.2437], ["Ca", "8n", 0.1799, 0.2761, 0], ["Zn", "2a", 0, 0, 0], ["Zn", "2c", 0.5, 0.5, 0], ["Si", "4e", 0.3584, 0, 0], ["Si", "4j", 0.5, 0, 0.388]], "relaxed_in": "r²SCAN", "starting_structure": "a calculated one from the Alexandria database"}, "values": {"sites": {"Ca1": {"Vzz_1e21_V_per_m2": 1.49, "asymmetry": 0.6, "isotope": "43Ca", "quadrupole_coupling_size_MHz": 1.47, "highest_NQR_line_MHz": 0.302}, "Ca2": {"Vzz_1e21_V_per_m2": 2.51, "asymmetry": 0.68, "isotope": "43Ca", "quadrupole_coupling_size_MHz": 2.48, "highest_NQR_line_MHz": 0.504}, "Ca3": {"Vzz_1e21_V_per_m2": -2.81, "asymmetry": 0.22, "isotope": "43Ca", "quadrupole_coupling_size_MHz": 2.77, "highest_NQR_line_MHz": 0.591}, "Zn1": {"Vzz_1e21_V_per_m2": 6.09, "asymmetry": 0.75, "Vzz_axis": "along a (towards a neighbouring Si)", "isotope": "67Zn", "quadrupole_coupling_size_MHz": 18.0, "highest_NQR_line_MHz": 4.96}, "Zn2": {"Vzz_1e21_V_per_m2": -3.45, "asymmetry": 0.05, "Vzz_axis": "along b", "isotope": "67Zn", "quadrupole_coupling_size_MHz": 10.2, "highest_NQR_line_MHz": 3.05}, "Si1": {"Vzz_1e21_V_per_m2": 6.84, "asymmetry": 0.33}, "Si2": {"Vzz_1e21_V_per_m2": 1.65, "asymmetry": 0.82}}}, "ground_state": {"method": "r²SCAN", "program": "dft", "energy_above_hull_meV_per_atom": 85, "magnetic_order": "ferromagnetic"}, "notes_on_the_results": {"notes": ["At Ca1, Ca2, Ca3, Si1 and Si2, a coarser mesh of k-points may change the gradient by up to a quarter, or by 0.04 × 10²¹ V/m² where it is small.", "Where the asymmetry is near 1, Vzz's sign and axis say little."]}, "run_times": {"this_property": ["r²SCAN single point with electric field gradients (18 atoms, 384 k-points, spin-polarised): 88 s on 16 vCPUs (Intel Xeon).", "r²SCAN single point with electric field gradients on a coarser k-mesh as a check (18 atoms, 192 k-points, spin-polarised): 5.3 min on 4 vCPUs (Intel Xeon).", "Together these used 45 vCPU-minutes."]}}